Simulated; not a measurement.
{"formula": "CeIn2GaCl6", "space_group": "P2_1/c", "property": "Bader charges", "method": {"name": "r²SCAN+U (U = 1 eV on Ce), with Bader's analysis of the density", "program": "our DFT code", "known_error": "In our tests on over 100 crystals, our DFT code's and VASP's mean charges of an element differed by 0.01 e in the median, and by about 0.3 e at most, in perchlorates, where our DFT code's match a calculation with all the electrons."}, "notes": ["A Bader charge is not an oxidation state: in a salt it's usually smaller, and in an alloy it also counts how the atoms share the space.", "Our own script averages the atoms' charges, and gives any maximum of the density on a bond between two like atoms of a non-metal or metalloid to those atoms.", "The remaining notes are on the crystal's structure and ground state.", "In our tests on UO₂, CeO₂ and CeF₃, the gap in r²SCAN+U was about 1 to 3 eV too narrow (against the measured gaps in Chen and Kaltsoyannis, J. Phys. Chem. C 126, 11426, 2022; Lukens et al., Chemical Science, 2023; and Itoh et al., Journal of Luminescence, 2009).", "r²SCAN+U can choose the wrong magnetic order, or give one to a crystal that really has none."], "caution": "The crystal's structure or ground state is in some doubt; see the notes after the results.", "values": {"mean_charges_e": {"Ce": 2.08, "In": 0.81, "Ga": 0.78, "Cl": -0.75}, "mean_basin_volumes_Å3": {"Ce": 20.0, "In": 31.5, "Ga": 24.5, "Cl": 34.2}}, "structure": {"cell": {"a": 7.259, "b": 8.153, "c": 12.476, "beta": 121.61}, "sites": [["Ce", "2a", 0, 0, 0], ["In", "4e", 0.292, 0.0787, 0.7616], ["Ga", "2d", 0.5, 0, 0.5], ["Cl", "4e", 0.1038, 0.0498, 0.2456], ["Cl", "4e", 0.2307, 0.7101, 0.0673], ["Cl", "4e", 0.3667, 0.1657, 0.0423]], "relaxed_in": "r²SCAN+U (U = 1 eV on Ce)", "starting_structure": "a calculated one from the Alexandria database"}, "ground_state": {"method": "r²SCAN+U", "program": "our DFT code", "energy_above_hull_meV_per_atom": 86, "magnetic_order": "ferromagnetic", "kind_of_order_is_decided_in_this_method": false}, "notes_on_the_results": {"notes": ["The remaining notes are on the crystal's structure and ground state.", "The magnetic order is undecided, since the lowest states are too close to rank with confidence. The spins lie 7.3 Å or more apart and hardly couple, so they would be paramagnetic at all but the lowest temperatures."]}, "run_times": {"this_property": ["Our DFT code, r²SCAN+U single point with Bader charges (20 atoms, 60 k-points, spin-polarised): 2.7 min on 16 vCPUs (Intel Xeon)."]}}